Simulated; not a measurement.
{"formula": "FeSeS", "space_group": "P2_13", "property": "spin–orbit splittings at the band edges", "method": {"name": "r²SCAN with spin–orbit coupling", "program": "dft", "known_error": "In our tests on 11 semiconductors with no atom heavier than tellurium, r²SCAN's split-off energies were typically 5% under the measured ones (in Carrier and Wei, arXiv:cond-mat/0403409), while its gaps are usually too narrow, and its spin splittings have had only one test against measurement (Sakano et al., arXiv:1205.3005)."}, "notes": ["The bands, and so the gap, were made self-consistent with spin–orbit coupling, with no atom moved.", "Coordinates of k are in the reciprocal axes of the conventional cell."], "caution": "Some of these results are doubtful; see the notes after them.", "values": {"r²SCAN_gap_without_the_coupling_eV": 0.64, "r²SCAN_gap_with_the_coupling_eV": 0.63, "valence_top_at": "near k = (0.46, 0, 0)", "conduction_bottom_at": "Γ", "valence_spin_splitting_meV": 15, "valence_spin_splitting_coefficient_α_eV_Å": 0.19, "conduction_spin_splitting_meV": 0, "conduction_spin_splitting_coefficient_α_eV_Å": "under 0.05"}, "structure": {"cell": {"a": 5.589}, "sites": [["Fe", "4a", 0.2589, 0.2589, 0.2589], ["Se", "4a", 0.629, 0.629, 0.629], ["S", "4a", 0.8677, 0.8677, 0.8677]], "relaxed_in": "r²SCAN", "starting_structure": "a calculated one from the Open Quantum Materials Database"}, "ground_state": {"method": "r²SCAN", "program": "dft", "energy_above_hull_meV_per_atom": 52, "magnetic_order": "none"}, "notes_on_the_results": {"notes": ["r²SCAN's gap with the coupling, 0.63 eV, is well under HSE06's with spin–orbit coupling, 1.83, which can make the spin splittings many times too large.", "Without the coupling, neither edge is a threefold level that lies clear of the other bands, so no split-off energy is given.", "Spins at the valence edge: the band's two branches lie 15 meV apart. The edge lies 0.047 Å⁻¹ from X, where time reversal makes them meet, and 5.1 meV higher than the band there. Near X they part by 2αk, with a linear coefficient α of 0.19 eV Å along [1 0 0] and next to nothing across it. The spins keep mostly to one axis, along [1 0 0]. Their component along it makes up 100% of their squared length, with each direction of k weighted by its splitting squared. The points that are equivalent to it, or nearly, have other axes, and over them all the share is 33%. Rashba's pattern makes up 0% of the spins' squared length, with the same weights.", "Spins at the conduction edge: the band's two branches lie within 1 meV of each other. Near Γ they have no splitting that is linear in k, or one with a coefficient under 0.05 eV Å. The fit gives about 0.006, which is too small to be resolved here.", "The remaining notes are on the crystal's structure and ground state.", "Another structure of this formula, one from Alexandria in space group P2_1/c, lies 25 meV per atom below the crystal.", "At its size, the gap in r²SCAN is typically 20 to 40% too narrow, by our tests, and can be under half the real one."]}, "run_times": {"this_property": ["r²SCAN+SOC single point with band energies (12 atoms, 5×5×5 k-mesh, with a search for the band edges over many further k-points): 37 s on 16 vCPUs (Intel Xeon)."]}}